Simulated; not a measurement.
{"formula": "La3Re2O10", "space_group": "C2/m", "property": "orbital make-up of the electronic states", "method": {"name": "r²SCAN, with Löwdin's projections of the states", "program": "our DFT code", "known_error": "In our tests on 61 crystals, our DFT code and VASP agreed within 0.05 eV on a centre and 1 point on a share nine times in ten, but another choice of orbitals often changes a share by 10 to 60% of itself, and typically moves a centre by 0.1 eV, or by 0.3 for an early metal's d and 0.7 for a metal's p."}, "notes": ["Our DFT code projects the states on free atoms' orbitals, made orthogonal by Löwdin's method, and our own script averages over energy, so counts and shares are approximate.", "A shell's centre is the mean energy of the middle 80% of its filled states, over all its element's atoms, and its marks are the means around their 10% and 90% points. Its count includes its share of the bonds, so a formally empty shell has one too.", "What a shell has below the lowest energy that is counted, as in the 2s bands of N, O and F, is left out, so its count can be short.", "Energies are from the valence-band top, and states are counted down to −12 eV. A shell may have gaps between its marks, so its centre is a mean and needn't be a level. Weight in a distant band can pull a mark far out, and the centre too.", "The shares of the highest filled and the lowest empty state are means over any states that are degenerate with them. Those within 0.3 eV can differ, since a flatter band nearby can outweigh that state.", "The rest of the states lies in shells that aren't named, such as most elements' outer s, or in no orbital, as between the atoms. Most metals' empty p shells aren't projected on, so their neighbours' counts and shares take in part of that weight.", "The d shell of La is wide enough to take in part of the neighbours' states, so its weight in the filled states can be too high.", "The f shell of La is empty in the free atom, so its count is mixed in from other states, and its weight in the filled states depends much on the projection.", "These states are calculated without spin–orbit coupling, which would split Re 5d.", "The remaining notes are on the crystal's structure and ground state.", "r²SCAN can choose the wrong magnetic order, or give one to a crystal that really has none."], "caution": "The crystal's structure or ground state is in some doubt; see the notes after the results.", "values": {"filled_shells": {"La 5d": {"electrons_per_atom": 1.1, "centre_eV": -4.49, "lower_mark_eV": -6.9, "upper_mark_eV": -2.3}, "La 4f": {"electrons_per_atom": 0.2, "centre_eV": -3.39, "lower_mark_eV": -5.8, "upper_mark_eV": -1.9}, "Re 5d": {"electrons_per_atom": 4.2, "centre_eV": -5.7, "lower_mark_eV": -7.2, "upper_mark_eV": -1.2}, "O 2p": {"electrons_per_atom": 4.8, "centre_eV": -4.05, "lower_mark_eV": -6.7, "upper_mark_eV": -2.2}}, "shares_within_0.3_eV_of_the_valence_band_top_percent": {"Re 5d": 47, "O 2p": 43, "La 5d": 6, "La 4f": 1, "the rest": 3}, "shares_within_0.3_eV_of_the_conduction_band_bottom_percent": {"Re 5d": 52, "O 2p": 37, "La 5d": 6, "La 4f": 2, "the rest": 3}, "shares_of_the_highest_filled_state_percent": {"Re 5d": 47, "O 2p": 43, "La 5d": 6, "La 4f": 1, "the rest": 3}, "shares_of_the_lowest_empty_state_percent": {"Re 5d": 55, "O 2p": 32, "La 5d": 6, "La 4f": 2, "the rest": 4}}, "structure": {"cell": {"a": 7.898, "b": 7.853, "c": 7.134, "beta": 115.21}, "sites": [["La", "2a", 0, 0, 0], ["La", "4h", 0, 0.2581, 0.5], ["Re", "4i", 0.3659, 0, 0.8257], ["O", "4i", 0.0963, 0, 0.7195], ["O", "4i", 0.3289, 0, 0.5294], ["O", "4i", 0.354, 0, 0.096], ["O", "8j", 0.1336, 0.2648, 0.2122]], "relaxed_in": "r²SCAN", "starting_structure": "a measured one from the Crystallography Open Database"}, "ground_state": {"method": "r²SCAN", "program": "our DFT code", "energy_above_hull_meV_per_atom": 0, "magnetic_order": "antiferromagnetic"}, "notes_on_the_results": {"notes": ["The remaining notes are on the crystal's structure and ground state.", "In r²SCAN, a gap as narrow as this crystal's is often half the real one, or less."]}, "run_times": {"this_property": ["Our DFT code, r²SCAN single point with density of states (30 atoms, 72 k-points, 528-point k-mesh for the density of states, spin-polarised): 2.1 min on 16 vCPUs (AMD EPYC)."]}}